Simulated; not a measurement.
{"formula": "Sc5SbTe5", "space_group": "C2/m", "property": "surface energy and work function", "of": {"face": "(2 0 -1)", "terminations": ["Sc2Te3, with Sc3SbTe2 at 2.91 Å beneath it as cut", "Sc3SbTe2, with Sc2Te3 at 2.91 Å beneath it as cut"]}, "method": {"name": "r²SCAN+rVV10 on a slab", "program": "dft", "known_error": "In our r²SCAN tests, work functions were 0.2 eV too low on average and up to 0.7 (37 faces of 16 crystals), and five elements' mean surface energies within 21% of measurement; compounds' are untested."}, "notes": ["The surface stress is rough: in our test on one face of a metal, it went from 0.8 to 1.9 N/m with the mesh and the thickness.", "The cut breaks 7.8 Sc–Te (2.87 to 2.96 Å) and 2.0 Sc–Sb (2.88 Å) bonds per nm², for the two new faces together.", "The slab's two sides differ, so its energy and stress are their means, and any pair of numbers is in the order of the terminations.", "The slab is bare and stoichiometric. A learned potential (PET-OMat) chose its cut and starting positions, from which r²SCAN+rVV10 relaxed it, with its middle held. A reconstruction may have been missed, and no other thickness was tried.", "The values leave out spin–orbit coupling."], "structure": {"cell": {"a": 13.011, "b": 5.853, "c": 8.223, "beta": 108.33}, "sites": [["Sc", "2a", 0, 0, 0], ["Sc", "4i", 0.3366, 0, 0.1689], ["Sc", "4i", 0.3376, 0, 0.6685], ["Sb", "2b", 0, 0.5, 0], ["Te", "2d", 0, 0.5, 0.5], ["Te", "4i", 0.1654, 0, 0.3364], ["Te", "4i", 0.1667, 0, 0.8306]], "relaxed_in": "r²SCAN+rVV10", "starting_structure": "a calculated one from the Alexandria database", "slab": {"atoms": 22, "thickness_A": 11.6, "surface_cell": {"a": 5.85, "b": 9.21, "gamma": 71.5}}}, "values": {"mean_surface_energy_J_per_m2": 0.6, "work_function_eV": [3.89, 3.64], "mean_tensile_surface_stress_averaged_over_directions_N_per_m": 1.1, "outer_atoms_move_out_from_slab_middle_A": [{"Sc": -0.15, "Te": 0.09}, {"Sc": -0.14, "Te": {"least": 0.14, "greatest": 0.5}, "Sb": 0.18}]}, "ground_state": {"method": "r²SCAN+rVV10", "program": "dft", "energy_above_hull_meV_per_atom": 25, "magnetic_order": "none"}, "run_times": {"this_property": ["The learned potential PET-OMat, first guess at the structure, which DFT may not use (11 atoms): 12 s on 4 vCPUs (AMD EPYC).", "The learned potential PET-OMat, screening and relaxations of candidate slabs, 3 runs (at most 112 atoms): from 36 s (1 face) to 2.4 min (15 faces) on 16 vCPUs, summing to 4.1 min.", "r²SCAN+rVV10 relaxation in a fixed cell, 4 runs (cell with vacuum): from 50 s (22 atoms, 49 k-points, 5 steps) to 92 s (44 atoms, 24 k-points, 4 steps) on 16 vCPUs (AMD EPYC), summing to 4.4 min.", "r²SCAN+rVV10 single point, 4 runs (cell with vacuum): from 43 s (22 atoms, 100 k-points) to 89 s (44 atoms, 40 k-points) on 16 vCPUs (AMD EPYC), summing to 3.9 min.", "r²SCAN+rVV10 single point, 3 runs: from 94 s (11 atoms, 805 k-points) to 1.7 min (22 atoms, 360 k-points) on 16 vCPUs (AMD EPYC), summing to 4.8 min.", "r²SCAN+rVV10 single point (11 atoms, 720 k-points): 1.9 min on 4 vCPUs (AMD EPYC 9R45).", "Together these used 4.7 vCPU-hours.", "These runs were for 4 cuts of its faces together."]}}